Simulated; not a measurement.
{"formula": "C18H12", "space_group": "C2/c", "property": "relaxed structure and formation energy", "method": {"name": "r²SCAN+rVV10", "program": "dft", "known_error": "On molecular and organic crystals with hydrogen in our tests, none with a Hubbard U, it put 14 formation energies 0.1 eV per atom below their measured enthalpies, and made volumes 5% too small, on average. Its competing phases and elements may have used any of our builds. Put on one zero, their energies agreed within 0.13 meV per atom in nine of ten, but about one magnetic run in fifty ended in another state."}, "notes": ["A learned potential took the relaxation's first steps, and DFT finished it. No distortion of lower symmetry was looked for, except any that an order of spins or orbitals brings, so the crystal may be unstable against one.", "The hull is built from a list of measured and predicted phases of these elements, in the same method. Most of those were relaxed by a learned potential and then loosely by DFT, which in a few left the potential's cell as it was.", "The formation energy leaves out zero-point energy, which matters with so much hydrogen.", "The cohesive energy is relative to free atoms, and not to free molecules.", "An organic compound can lie far above the hull and still keep, since its bonds change only over high barriers.", "The groups are judged by their atoms' distances, and leave out bonds to metals.", "A label such as C1 counts that element's sites, in the structure's order.", "The formation energy is relative to graphite and H₂ molecules.", "In a crystal of molecules, the gap in r²SCAN+rVV10 was typically 35 to 45% narrower than by G₀W₀ in our tests."], "structure": {"cell": {"a": 22.443, "b": 6.071, "c": 8.125, "beta": 97.29}, "sites": [["C", "8f", 0.0502, 0.1893, 0.0891], ["C", "8f", 0.0769, 0.3573, 0.0118], ["C", "8f", 0.0846, 0.0078, 0.1518], ["C", "8f", 0.1386, 0.3494, 0.9941], ["C", "8f", 0.145, -0.0038, 0.136], ["C", "8f", 0.1661, 0.4772, 0.4144], ["C", "8f", 0.1738, 0.1656, 0.0569], ["C", "8f", 0.2258, 0.4822, 0.399], ["C", "8f", 0.237, 0.1611, 0.0391], ["H", "8f", 0.0026, 0.1945, 0.101], ["H", "8f", 0.0511, 0.4989, 0.9619], ["H", "8f", 0.0638, 0.1245, 0.7138], ["H", "8f", 0.1388, 0.3387, 0.3662], ["H", "8f", 0.17, 0.1464, 0.6858], ["H", "8f", 0.2451, 0.346, 0.3382]], "relaxed_in": "r²SCAN+rVV10", "before_relaxation": {"source": "a measured one from the Crystallography Open Database", "space_group": "C2/c", "cell": {"a": 22.64, "b": 6.163, "c": 8.231, "beta": 97.56}, "sites": [["C", "8f", 0.0518, 0.1931, 0.0876], ["C", "8f", 0.0783, 0.3562, 0.0106], ["C", "8f", 0.0861, 0.0153, 0.1511], ["C", "8f", 0.1394, 0.348, 0.9932], ["C", "8f", 0.1455, 0.0027, 0.1355], ["C", "8f", 0.1671, 0.4816, 0.4135], ["C", "8f", 0.1742, 0.1685, 0.0564], ["C", "8f", 0.226, 0.4871, 0.3983], ["C", "8f", 0.2371, 0.1639, 0.0391], ["H", "8f", 0.0084, 0.202, 0.099], ["H", "8f", 0.0552, 0.471, 0.964], ["H", "8f", 0.0671, 0.101, 0.715], ["H", "8f", 0.142, 0.361, 0.369], ["H", "8f", 0.1693, 0.124, 0.681], ["H", "8f", 0.2439, 0.368, 0.343]]}}, "values": {"formation_energy_eV_per_atom": 0.007, "energy_above_hull_meV_per_atom": 136, "cohesive_energy_eV_per_atom": 5.55, "band_gap_eV": 2.53, "gap_is_direct": false, "least_direct_gap_eV": 2.62, "density_g_per_cm3": 1.38, "volume_Å3_per_atom": 9.15, "magnetic_order": "none", "covalent_groups_of_non_metals_per_formula_unit": {"C18H12": 1}, "dimensions_of_bonding": 0, "is_polar": false, "nearest_neighbours_Å": {"C–H": 1.08, "C–C": 1.36}, "neighbours": {"C1, C2, C3, C5, C6 and C8": "1 H at 1.08 to 1.09 Å and 2 C at 1.36 to 1.42 Å (C–C–C 120 to 122°)", "C4, C7 and C9": "3 C at 1.41 to 1.44 Å", "H1, H2, H3, H4, H5 and H6": "1 C at 1.08 to 1.09 Å"}, "lowest_mixture_of_other_formulas": [{"formula": "CH4", "space_group": "I-43m", "share_of_atoms": 0.5, "formation_energy_eV_per_atom": -0.258, "structure_is_from": "the Materials Project"}, {"formula": "C", "share_of_atoms": 0.5}], "energy_above_that_mixture_meV_per_atom": 136}, "measured": ["Measured at 125 K: a = 22.640 Å, b = 6.163 Å, c = 8.231 Å and β = 97.56° (Banerjee et al., The Journal of organic chemistry, 2016; COD 4036537). The relaxed volume is 3.5% smaller. In the measured cell, the relaxed fractional coordinates put every atom but H within 0.06 Å of its measured place, and every H within 0.20 Å. A measured place of H is often rough, above all where it was found with X-rays, which hardly see H and put it too near the atom that it is bonded to.", "Measured: formation enthalpy 145 kJ/mol (298.15 K, combustion calorimetry).", "Measured: formation enthalpy 145 kJ/mol, or 0.0502 eV/atom (298.15 K, combustion calorimetry).", "Measured: optical gap 3.3 eV (20 K, transmission EELS).", "Measured: volume 9.49 Å³/atom (125 K, diffraction)."], "notes_on_the_results": {"notes": ["The strongest bonds, judged by their lengths, form separate C₁₈H₁₂ groups, and the shortest contact between those is H–H at 2.24 Å. Between atoms other than H it is C–C at 3.37 Å.", "Another structure of this formula, one from the Materials Project in space group C2/c too, whose strongest bonds, judged by their lengths, form chains, lies 12 meV per atom above the crystal.", "No moments survive from a start with parallel spins.", "The band gap is indirect, from the zone-boundary point k = (1, 0, 0) to Γ. At their nearest, the two edges' k-points lie 0.28 Å⁻¹ apart. The least direct gap lies at Γ. Here k is in the reciprocal axes of the conventional cell."]}, "run_times": {"relaxation_and_ground_state": ["The learned potential PET-MAD, first guess at the structure, which DFT may not use (60 atoms): 23 s on 4 vCPUs (AMD EPYC).", "r²SCAN+rVV10 single point (60 atoms, 25 k-points, spin-polarised): 14 s on 16 vCPUs (Intel Xeon).", "r²SCAN+rVV10 relaxation, 2 runs (60 atoms): 9 s (80 k-points, 2 steps) and 31 s (25 k-points, 11 steps) on 16 vCPUs.", "r²SCAN+rVV10 single point with band energies, 2 runs (60 atoms, 25 k-points): 6 s (bands at 21 k-points) and 17 s (bands at 74 k-points) on 16 vCPUs (AMD EPYC).", "Together these used 22 vCPU-minutes."]}}